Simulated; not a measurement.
{"formula": "Ga7AlP8", "space_group": "F-43m", "property": "surface energy and band edges", "of": {"face": "(3 1 1)", "terminations": ["4 P, with 4 Ga at 0.41 Å beneath it as cut", "Ga3Al, with 4 P at 0.41 Å beneath it as cut"]}, "method": {"name": "r²SCAN on a slab", "program": "dft"}, "notes": ["The cut breaks 10.1 Ga–P (2.36 Å) and 2.0 Al–P (2.36 Å) bonds per nm², for the two new faces together.", "The slab's two sides differ, so its energy and stress are their means, and any pair of numbers is in the order of the terminations.", "The slab is bare and stoichiometric. A learned potential (PET-OMat) chose its cut.", "The remaining notes are on the crystal's structure and ground state.", "The gap in r²SCAN is typically 20 to 30% too narrow, by our tests."], "caution": "Some of these results are doubtful; see the notes after them.", "values": {"mean_surface_energy_J_per_m2": null, "ionisation_energy_eV": null, "electron_affinity_eV": null}, "structure": {"cell": {"a": 10.912}, "sites": [["Ga", "4a", 0, 0, 0], ["Ga", "24g", 0.0001, 0.25, 0.25], ["Al", "4b", 0.5, 0.5, 0.5], ["P", "16e", 0.375, 0.375, 0.375], ["P", "16e", 0.875, 0.875, 0.875]], "relaxed_in": "r²SCAN", "starting_structure": "an ordered model of a disordered alloy, made by putting other elements into a structure from the Materials Project or the Crystallography Open Database and relaxing it with the learned potential PET-OMat", "slab": {"atoms": 192, "thickness_A": 19.7, "surface_cell": {"a": 13.36, "b": 15.43, "gamma": 73.2}}}, "ground_state": {"method": "r²SCAN", "program": "dft", "energy_above_hull_meV_per_atom": 2, "magnetic_order": "none"}, "notes_on_the_results": {"notes": ["As cut, the slab has an electric field inside, from a polar cut or from charge that passes between its sides, and it wasn't relaxed. Another termination of this face needn't have one. Such a field tilts a slab's levels, and makes its energy depend on its thickness. So its figures are unreliable, and none is given as a value."], "on_the_method": {"known_error": "None applies, since it gives no value."}}, "run_times": {"this_property": ["The learned potential PET-OMat, first guess at the structure, which DFT may not use (16 atoms): 8 s on 4 vCPUs (AMD EPYC).", "The learned potential PET-OMat, screening and relaxations of candidate slabs, 4 runs (at most 128 atoms): from 77 s (1 face) to 2.6 min (7 faces) on 16 vCPUs, summing to 7.0 min.", "r²SCAN single point, 14 runs: from 9 s (48 atoms, 9 k-points, cell with vacuum) to 4.6 min (96 atoms, 49 k-points, cell with vacuum) on 16 vCPUs (AMD EPYC), summing to 22 min.", "r²SCAN single point, 10 runs: from 15 s (16 atoms, 36 k-points) to 1.8 min (16 atoms, 539 k-points) on 4 vCPUs (AMD EPYC), summing to 5.5 min.", "r²SCAN single point (192 atoms, 20 k-points, cell with vacuum): 5.5 min on 32 vCPUs (AMD EPYC).", "r²SCAN relaxation in a fixed cell, 4 runs (cell with vacuum): from 11 s (32 atoms, 9 k-points, 5 steps) to 46 s (80 atoms, 6 k-points, 4 steps) on 16 vCPUs (AMD EPYC), summing to 96 s.", "r²SCAN single point with band energies, 2 runs (cell with vacuum): 28 s (48 atoms, 9 k-points, bands at 11 k-points) and 87 s (80 atoms, 6 k-points, bands at 14 k-points) on 16 vCPUs (AMD EPYC).", "r²SCAN single point with band energies (16 atoms, 3×3×3 k-mesh, bands at 1 k-point): 7 s on 4 vCPUs (AMD EPYC).", "HSE06 single point with band energies (16 atoms, 3×3×3 k-mesh, bands at 2 k-points): 21 s on 16 vCPUs (AMD EPYC).", "HSE06 single point, 2 runs (4 k-points, cell with vacuum): 3.3 min (32 atoms) and 8.5 min (48 atoms) on 16 vCPUs (AMD EPYC).", "Together these used 15 vCPU-hours.", "These runs were for 6 cuts of its faces together."]}}